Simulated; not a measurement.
{"reaction": "Ti(MeCp)H3 → Ti(MeCp)H2 + H", "what": "Loss of H from trihydrido(methylcyclopentadienyl)titanium as a radical, in the gas", "ligands": {"MeCp": "methylcyclopentadienyl"}, "about": "Each species is calculated as one uncharged molecule in vacuum, in its lowest form found, whatever its form in a real solid, liquid or vapour. Molecules are chosen to fill series, and some have never been made.", "series": ["Loss of H from M(MeCp)H3 as a radical, in the gas", "Loss of X from Ti(MeCp)X3 as a radical, in the gas", "Loss of H from TiH3Z as a radical, in the gas"], "method": {"program": "The DFT code, in Gaussian basis sets, with all electrons and scalar relativity (X2C).", "structures": "Shapes, conformers and spins were searched with the learned potential OrbMol-v2. The lowest few of each spin were then relaxed in PBE0-D3(BJ), which also gave the harmonic vibrations. That used x2c-TZVPPall on C and H, and the energies' basis on other atoms.", "energies": "Single points on those structures, each with a search for lower electronic states, in x2c-TZVPPall (quadruple zeta from K on) with added diffuse functions, and with no counterpoise correction. Open shells are unrestricted, and so is a singlet where that lowers it. Each species has the spin that is lowest in ωB97M-V, which is the main method. ωB97M(2) is a double hybrid. Its second-order term can fail badly for a partly filled d shell, above all in the first row.", "CCSD(T)": "On restricted Hartree–Fock orbitals, in x2c-TZVPPall, plus MP2's change on going to x2c-QZVPPall with added diffuse functions. Hf to Hg instead have cc-pwCVTZ-PP and cc-pwCVQZ-PP, with core potentials. The valence is correlated, with any shells just under it, and the rest is frozen. It isn't extrapolated to a complete basis.", "thermal_terms": "An ideal gas at 1 bar, of rigid rotors with PBE0-D3(BJ)'s unscaled harmonic vibrations. The entropy of modes under about 100 cm⁻¹ is damped by Grimme's formula. Only one conformer counts, so entropies and free energies of floppy molecules are rough. All the methods share these terms, and the spin–orbit shift.", "charges_and_bond_orders": "Intrinsic charges and spin populations come from the DFT code's own form of intrinsic atomic orbitals, and bond orders are Wiberg–Mayer indices in similar orbitals.", "spin_orbit_coupling": "Only degenerate radicals' first-order lowering is counted, from their PBE0 orbitals, or for a free atom from the DFT code's built-in PBE atom."}, "check_against_measurements": "This reaction counts as unchecked, as the check had too few cases like it. On 30 measured transition metals' bond enthalpies (nearly all to F, Cl or methyl, and none of them to Zr or Hf), ωB97M-V is off by a mean of 18 kJ/mol (4.8%), and passes the marks that were set beforehand.", "check_of_the_search": "Of 139 random reactions that were searched again, with 2.5 times the effort and other random starts, 0 of 263 species and 2 of 32 saddles came out over 4 kJ/mol lower. The largest fall in a barrier was 41 kJ/mol (13%). The reaction enthalpies moved by a mean of 0.1 kJ/mol (0.04%). That leaves out 1 whose repeat hadn't ended.", "products_less_reactants": {"enthalpy_at_298_K_kJ_per_mol": {"ωB97M-V": 230.3, "PBE0-D3(BJ)": 227.3, "r²SCAN-D4": 249.7, "ωB97M(2)": 240.8, "CCSD(T)": 248.3}, "agreement": "The 5 values agree on its sign. They span 22 kJ/mol, or 10% of ωB97M-V's.", "its_parts_kJ_per_mol": {"ωB97M-V electronic energy": 245.7, "spin–orbit shift": 0.0, "PBE0-D3(BJ) zero-point energy": -22.1, "heating to 298 K": 6.7}, "PBE0-D3(BJ)_entropy_at_298_K_J_per_mol_K": 132, "ωB97M-V_Gibbs_energy_at_1_bar_kJ_per_mol": {"298 K": 191, "500 K": 163, "700 K": 135}, "D3(BJ)_dispersion's_part_of_PBE0's_value_kJ_per_mol": 3.5}, "the_broken_bond_in_PBE0-D3(BJ)": {"ligand": "H", "distances_Å": {"Ti–H": 1.714}, "bond_order": 0.83, "relaxed_force_constant_N_per_m": 162, "ligand's_intrinsic_charge_e": -0.32, "ligand's_Bader_charge_e": -0.5, "electronic_energy_to_part_the_unrelaxed_fragments_kJ_per_mol": 255, "their_relaxation_afterwards_kJ_per_mol": {"the rest": -12, "the ligand": 0}}, "ceilings_on_the_rate": {"method": "A rough ceiling, as no path was searched: the equilibrium constant, times the rate at which the two products would rejoin if every collision of hard spheres 5 Å across did so, and at most kT/h. A barrier to rejoining, a change of spin or the need to line up makes the real rate lower, perhaps by powers of ten. It's the forward rate alone, in the high-pressure limit, so a small molecule at a reactor's pressure can be far slower, and a surface far faster. The rates aren't checked against measurements, and an error of 10 kJ/mol changes one 8-fold at 300 °C. The methods share their entropies, whose error can be tenfold too, and isn't in the spread.", "200 °C": {"log10_of_the_rate_per_s": {"ωB97M-V": -7.9, "PBE0-D3(BJ)": -7.5, "r²SCAN-D4": -10.0, "ωB97M(2)": -9.0, "CCSD(T)": -9.9}, "spread_across_methods_in_powers_of_ten": 2.5, "in_ωB97M-V": {"set_by": "the products' parting", "ΔH_kJ_per_mol": 233, "log10_of_the_prefactor_of_exp(−ΔH/RT)_per_s": 17.8}}, "300 °C": {"log10_of_the_rate_per_s": {"ωB97M-V": -3.4, "PBE0-D3(BJ)": -3.1, "r²SCAN-D4": -5.2, "ωB97M(2)": -4.4, "CCSD(T)": -5.1}, "spread_across_methods_in_powers_of_ten": 2.0, "in_ωB97M-V": {"set_by": "the products' parting", "ΔH_kJ_per_mol": 233, "log10_of_the_prefactor_of_exp(−ΔH/RT)_per_s": 17.9}}, "400 °C": {"log10_of_the_rate_per_s": {"ωB97M-V": -0.3, "PBE0-D3(BJ)": 0.0, "r²SCAN-D4": -1.8, "ωB97M(2)": -1.1, "CCSD(T)": -1.7}, "spread_across_methods_in_powers_of_ten": 1.7, "in_ωB97M-V": {"set_by": "the products' parting", "ΔH_kJ_per_mol": 234, "log10_of_the_prefactor_of_exp(−ΔH/RT)_per_s": 17.9}}}, "species": [{"species": "Ti(MeCp)H3", "name": "trihydrido(methylcyclopentadienyl)titanium", "formula": "C6H10Ti", "spin": "singlet", "starts_relaxed": {"by the learned potential": 24, "by DFT, until clearly higher": 3}, "in_PBE0-D3(BJ)": {"bonds_to_the_centre": [{"ligand": "MeCp", "count": 1, "binds": "by 5 of its 5 possible donor atoms", "distances_Å": {"Ti–C": [2.317, 2.317, 2.327, 2.328, 2.334]}, "sum_of_those_bonds'_orders": 1.31, "ligand's_intrinsic_charge_e": -0.18}, {"ligand": "H", "count": 3, "distances_Å": {"Ti–H": 1.713}, "bond_order": 0.82, "relaxed_force_constant_N_per_m": 162, "ligand's_intrinsic_charge_e": -0.32}], "angles_degrees": {"H–Ti–H": [111, 112], "H–Ti–MeCp": [107, 109]}, "centre's_charge_e": {"intrinsic": 1.13, "Bader": 1.83}, "dipole_moment_D": 2.26, "highest_filled_level_eV": -7.53, "orbital_gap_eV": 5.64, "zero_point_energy_kJ_per_mol": 342.7, "entropy_at_298_K_J_per_mol_K": 366, "strongest_harmonic_infrared_bands_[cm⁻¹,km/mol]": [[588, 103], [697, 176], [842, 106], [1682, 701], [1722, 298]], "atoms_Å": "Ti 0.000 0.000 0.000; C 1.747 0.481 -1.461; C 1.718 1.503 -0.485; C 1.406 2.939 -0.723; C 2.004 0.905 0.764; C 2.197 -0.478 0.559; C 2.039 -0.740 -0.815; H 1.554 0.616 -2.513; H 0.982 3.402 0.168; H 0.697 3.058 -1.543; H 2.314 3.489 -0.986; H 2.039 1.422 1.710; H 2.383 -1.216 1.323; H 2.083 -1.713 -1.280; H -0.794 0.454 -1.449; H -0.479 0.998 1.307; H -0.243 -1.658 0.358"}}, {"species": "Ti(MeCp)H2", "name": "dihydrido(methylcyclopentadienyl)titanium", "formula": "C6H9Ti", "spin": "doublet", "⟨S²⟩_in_ωB97M-V": 0.755, "starts_relaxed": {"by the learned potential": 24, "by DFT, until clearly higher": 3}, "in_PBE0-D3(BJ)": {"bonds_to_the_centre": [{"ligand": "MeCp", "count": 1, "binds": "by 5 of its 5 possible donor atoms", "distances_Å": {"Ti–C": [2.303, 2.315, 2.334, 2.356, 2.383]}, "sum_of_those_bonds'_orders": 1.2, "ligand's_intrinsic_charge_e": -0.32}, {"ligand": "H", "count": 2, "distances_Å": {"Ti–H": 1.757}, "bond_order": 0.76, "relaxed_force_constant_N_per_m": 141, "ligand's_intrinsic_charge_e": -0.4}], "angles_degrees": {"H–Ti–H": [123], "H–Ti–MeCp": [113, 120]}, "centre's_charge_e": {"intrinsic": 1.13, "Bader": 1.64}, "centre's_intrinsic_spin_population": 1.07, "dipole_moment_D": 2.43, "highest_filled_level_eV": -5.87, "orbital_gap_eV": 3.91, "zero_point_energy_kJ_per_mol": 320.6, "entropy_at_298_K_J_per_mol_K": 383, "strongest_harmonic_infrared_bands_[cm⁻¹,km/mol]": [[174, 202], [656, 146], [819, 86], [1604, 497], [1629, 407]], "atoms_Å": "Ti 0.000 0.000 0.000; C 1.796 1.039 1.116; C 0.877 2.065 0.804; C 0.146 2.920 1.782; C 0.769 2.119 -0.602; C 1.632 1.141 -1.156; C 2.265 0.470 -0.087; H 2.063 0.725 2.113; H 0.759 3.778 2.070; H -0.781 3.308 1.358; H -0.097 2.365 2.688; H 0.137 2.798 -1.157; H 1.757 0.924 -2.205; H 2.969 -0.344 -0.175; H -0.497 -0.505 1.608; H -0.309 -0.953 -1.449"}}, {"species": "H", "name": "hydrogen atom", "formula": "H", "smiles": "[H]", "spin": "doublet", "⟨S²⟩_in_ωB97M-V": 0.75}], "run_times": ["search over shapes, conformers and spins, with the learned potential OrbMol-v2, 2 runs (16 to 17 atoms): 80 to 91 s each on 4 vCPUs (AMD EPYC).", "PBE0-D3(BJ) relaxations and vibrations, in the DFT code, 2 runs (16 to 17 atoms): 185 to 682 s each on 8 vCPUs (AMD EPYC).", "single points in four functionals, with PBE0's charges and bond orders, in the DFT code, 2 runs (16 to 17 atoms): 263 to 266 s each on 8 vCPUs (AMD EPYC).", "PBE0-D3(BJ) relaxations and vibrations, in the DFT code (1 atoms): 4 s on 4 vCPUs (Intel Xeon).", "single points in four functionals, with PBE0's charges and bond orders, in the DFT code (1 atoms): 7 s on 4 vCPUs (Intel Xeon).", "CCSD(T) in a triple-zeta basis, and MP2 in a quadruple-zeta one, in the DFT code (17 atoms): 241 s on 16 vCPUs (AMD EPYC).", "CCSD(T) in a triple-zeta basis, and MP2 in a quadruple-zeta one, in the DFT code, in which at least one calculation stopped for want of memory (16 atoms): 262 s on 16 vCPUs (AMD EPYC).", "CCSD(T) in a triple-zeta basis, and MP2 in a quadruple-zeta one, in the DFT code (16 atoms): 771 s on 32 vCPUs (AMD EPYC).", "CCSD(T) in a triple-zeta basis, and MP2 in a quadruple-zeta one, in the DFT code (1 atoms): 2 s on 4 vCPUs (AMD EPYC).", "PBE0-D3(BJ) single points of the two unrelaxed fragments, in the DFT code (16 atoms): 18 s on 4 vCPUs (AMD EPYC)."]}